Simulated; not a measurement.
{"formula": "Mg2C", "space_group": "Fm-3m", "property": "point defect", "of": {"defect": "interstitial C"}, "method": {"name": "DD-RSH-CAM supercell at one k-point, with the atoms held where r²SCAN left them after a search in PBEsol, and corrected for its size", "program": "VASP 6.6.1, with our DFT code for the band gap and the permittivities, and pydefect 0.10.1 for the correction", "known_error": "This sort of defect wasn't checked systematically, but donors' levels deeper than 0.1 eV were 0.4 eV from measured ones on average, and anion vacancies' 0.2 eV."}, "notes": ["VASP then ran DD-RSH-CAM on four of the defect's structures and on the perfect cell, with the atoms held. Those are the states that were stable in r²SCAN or might become so, and the hybrid hasn't tested any other charge. The valence-band top is the perfect cell's highest level, moved by r²SCAN's step from its k-point to the true top, and the gap of 1.5 eV is DD-RSH-CAM's by our DFT code. DD-RSH-CAM's share of exact exchange falls from 100% at short range to 13% at long range, which is the inverse of the crystal's electronic permittivity, and is half way between at 0.4 Å.", "Each charge's spin was chosen at a k-point that splits degenerate levels, and in PBEsol unless another came close there, so a higher one may be the true one. Only the nearest neighbours are listed, so longer bonds may be left out.", "The remaining notes are on the crystal's structure and ground state.", "The gap in r²SCAN is typically 20 to 30% too narrow, by our tests."], "caution": "Some of these results are doubtful; see the notes after them.", "structure": {"cell": {"a": 5.422}, "sites": [["Mg", "8c", 0.25, 0.25, 0.25], ["C", "4a", 0, 0, 0]], "relaxed_in": "r²SCAN", "starting_structure": "a calculated one from the Materials Cloud three-dimensional crystals database, as copied in the data set Massive Atomic Diversity"}, "values": {"host_band_gap_eV": 1.55, "stable_charges": [2, 1, 0], "transition_levels": [{"charges": "+2/+1", "above_valence_band_eV": 1.03, "below_conduction_band_eV": 0.52}, {"charges": "+1/0", "above_valence_band_eV": null, "below_conduction_band_eV": null}]}, "ground_state": {"method": "r²SCAN", "program": "our DFT code", "energy_above_hull_meV_per_atom": 161, "magnetic_order": "none"}, "notes_on_the_results": {"notes": ["Charges from +4 to −2 were calculated, in a supercell of 60 atoms whose images lie 10.1 Å apart. There, at one mean-value k-point, away from Γ, VASP relaxed 25 defect structures with PBEsol, and then, with r²SCAN, the best at each charge that the defect held. A relaxation stops, often at its first step in the second functional, once it is predicted to gain under 4 meV more in the first or 8 meV in the second, and that gain is counted. One that runs out of steps may have up to 50 meV left. The size correction (after Kumagai and Oba) uses a static permittivity of 15.1.", "A carrier that is widely spread in r²SCAN isn't shown to be localised in the hybrid. In so small a cell its exchange with itself and the size correction then make its level too deep, so that isn't settled.", "As the Fermi level rises through the gap, the defect's charge goes from +2 to +1, then 0. (+2/+1) lies 1.03 eV above the valence-band top and 0.52 eV below the conduction-band bottom. (+1/0) isn't settled, and came out 1.42 eV above the valence-band top and 0.13 eV below the conduction-band bottom. No negative state was found to be stable in the gap.", "Counting from the valence-band top, the study from r²SCAN's energies, in HSE06's gap of 1.4 eV, has (+2/+1) at 0.59 eV; (+1/0) not settled. That puts (+2/+1) 0.81 eV below HSE06's conduction-band bottom. That study's energy at a charge of +1 isn't plain r²SCAN's, whose self-interaction tends to spread a carrier. The trapped electron's energy is taken from its orbital, as calculated in the same structure without that carrier. Not all of that study's levels are settled.", "At a charge of +2, it has 1 C at 1.27 Å. At a charge of +1, with one unpaired electron and 67% of the atoms' spin on two C, it has 1 C at 1.31 Å. At a charge of 0, with two unpaired electrons and 65% of the atoms' spin on two C, it has 1 C at 1.38 Å.", "At a charge of +2, DD-RSH-CAM leaves a force of 1.7 eV/Å, net of any in the perfect cell, on an atom, so that state might gain up to some tenths of an eV by relaxing. With self-interaction taken out, the study in r²SCAN traps an electron 0.81 eV from the conduction-band bottom, at a charge of +1. Methods can differ by half an eV or more on such a carrier, even on one structure."]}, "run_times": {"this_property": ["Our DFT code, r²SCAN DFPT permittivity and Born charges with their ground state (3 atoms, 7×7×7 k-mesh, further k-points of its own for the field's response): 6 s on 4 vCPUs (Intel Xeon 6975P-C).", "Our DFT code, RPA@r²SCAN dielectric matrix at one q-point with its ground state (3 atoms, 2×2×2 k-mesh, 358 empty bands, 150 eV screening cutoff): 2 s on 4 vCPUs (AMD EPYC).", "Our DFT code, DD-RSH-CAM single point (3 atoms, 7×7×7 k-mesh): 6 s on 16 vCPUs (AMD EPYC).", "Our DFT code, DD-RSH-CAM's screened stand-in single point with band energies (3 atoms, 7×7×7 k-mesh, bands at 3 k-points): 13 s on 16 vCPUs (AMD EPYC).", "Our DFT code, r²SCAN single point (3 atoms, 6×6×6 k-mesh): 4 s on 4 vCPUs (AMD EPYC).", "Our DFT code, HSE06 single point with band energies, 2 runs (3 atoms, 7×7×7 k-mesh): 7 s (bands at 1 k-point) and 10 s (bands at 3 k-points) on 16 vCPUs (AMD EPYC).", "Our DFT code, r²SCAN single point with band energies (3 atoms, 432 k-points, bands at 4 k-points): 4 s on 4 vCPUs (AMD EPYC).", "Our DFT code, r²SCAN DFPT Γ-point phonons, permittivity and Born charges with their ground state (3 atoms, 7×7×7 k-mesh, further k-points of its own for the field's response): 9 s on 4 vCPUs (AMD EPYC).", "pydefect, finite-size charge corrections, 31 runs: 1 to 3 s each on 4 vCPUs, summing to 68 s.", "Its runs, timed or not, include those on the perfect crystal, and the semilocal search for the defect's structures."]}}